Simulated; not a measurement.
{"material": "amorphous Be₀.₇Mg₀.₃O₀.₇₃N₀.₁₈ on InAs", "family": "amorphous insulators on silicon, germanium and other cubic channels", "design": {"channel": "InAs", "host": "Be", "guest": "Mg", "share": 0.3, "nitrogen": 0.2}, "what": "one periodic stack of amorphous Be₀.₇Mg₀.₃O₀.₇₃N₀.₁₈ and InAs(001), with two interfaces", "formula": "Be84In48Mg36As40N24O96", "method": "A stack is periodic, with two abrupt interfaces on InAs(001), and has no native oxide, interlayer, hydrogen or fixed charge. Both of the channel's faces end in In. The insulator has just enough extra anions to take the electrons of the faces' cut bonds. The insulator was melted and quenched between the faces by the learned potential PET-MAD, with every mass set to 25 u, under restraints that keep the channel whole, its back bonds free of anions, the anions apart and the film unpolarised. Then r²SCAN relaxed it for up to about eight steps at one k-point, with the channel's inner planes held, and lined up the two sides by the potentials at their atoms. The insulator's edges are medians over 6 cells of the glass alone, which PET-MAD quenched and r²SCAN relaxed. They are from PBE0 with 1/ε∞ of exact exchange, in one snapshot of PET-MAD's zero-point and 300 K vibrations. The channel's edges are HSE06's at r²SCAN's lattice, with the valence edge raised as spin–orbit coupling raises r²SCAN's. The code is our DFT code, but for the channel's lattice and spin–orbit shift and the glass's ε∞, which are VASP's.", "check_against_measurements": {"summary": "This method failed its check, against internal photoemission from one group on 12 channels and photoemission from seven groups on silicon. Between channels, a change in the insulator's conduction edge over the channel's valence edge was 0.68 eV off (root mean square), where 0.5 was allowed and predicting no change gives 0.70. A change of insulator was 0.69 eV off for electrons, against 0.64, and 0.87 for holes, against 0.92. Without silica, both were about twice as far off as predicting no change. Against internal photoemission, the conduction edges of insulators other than silica lay 0.5 eV too low on silicon, on average, and 0.5 eV too high on germanium. Barriers for holes were 0.7 eV too high on average, and Al₂O₃'s and HfO₂'s on silicon 0.9 to 2.3 eV too high. Nine of the alloy channels weren't compared, SiGe among them. The channel's gap, which the barrier for electrons subtracts, is unchecked, as are the density, the permittivity and the bonds.", "properties": {}}, "caveats": ["The potential feels no long-range field, and it sets where the ions near the interface end up, and so the interface's dipole. Melting eight pairs again in r²SCAN moved their mean barriers by up to 0.7 eV, and the standard errors leave that out.", "A stack has a gap if r²SCAN gives it over 0.3 eV at its one k-point. The others are averaged in, and the mean is unsound if they are the majority.", "By our own rule, a cell is partly crystallised if its cations' strongest Bragg peak is over half a perfect crystal's. Glassy ones have 0.15 to 0.4 of it, and some lie between.", "The hybrid's gaps of these glasses can miss those of real films by about 2 eV either way. Silica's is 9.9 eV against a measured 8.9 (Afanas'ev and Stesmans, 2000)."], "this_stack": {"electron_barrier_ev": 3.693, "hole_barrier_ev": 1.898, "r2scan_gap_at_one_k_point_ev": 1.231}, "mean_of_all_stacks": {"electron_barrier_ev": 3.665, "hole_barrier_ev": 1.927, "percent_with_a_gap": 80.0}, "partly_crystallised": false, "strongest_bragg_peak_of_the_cations": 0.111, "mean_atom_of_the_channel_faces": {"bonds_to_insulator_anions": 2.25, "bonds_to_insulator_cations": 0.688, "bonds_along_the_face": 0.0, "share_with_under_four_bonds": 0.062}, "largest_force_left_ev_angstrom": 0.076, "quench_ps": 14.4, "structure_from_learned_potential": {"lattice_angstrom": [[12.219, 0.0, 0.0], [0.0, 12.219, 0.0], [0.0, 0.0, 33.362]], "sites_fractional": [["In", 0.0291, 0.9755, 0.4716], ["In", 0.2406, 0.24, 0.4595], ["In", 0.9988, 0.4894, 0.4451], ["In", 0.2083, 0.7039, 0.4445], ["In", 0.4539, 0.986, 0.4669], ["In", 0.7866, 0.2681, 0.4545], ["In", 0.5728, 0.5685, 0.4607], ["In", 0.7572, 0.7888, 0.4512], ["As", 0.1359, 0.3667, 0.4082], ["As", 0.3718, 0.1238, 0.4142], ["As", 0.1232, 0.8751, 0.4111], ["As", 0.3884, 0.62, 0.4159], ["As", 0.6337, 0.3863, 0.4162], ["As", 0.8948, 0.1149, 0.4162], ["As", 0.611, 0.9026, 0.4128], ["As", 0.8697, 0.6335, 0.4098], ["In", 0.9973, 0.2441, 0.3658], ["In", 0.2521, 0.0018, 0.3652], ["In", 0.997, 0.7493, 0.364], ["In", 0.2585, 0.5025, 0.3656], ["In", 0.5075, 0.2558, 0.3682], ["In", 0.7555, 0.0115, 0.3677], ["In", 0.5037, 0.7582, 0.3674], ["In", 0.7512, 0.5013, 0.3647], ["As", 0.125, 0.125, 0.3205], ["As", 0.375, 0.375, 0.3205], ["As", 0.125, 0.625, 0.3205], ["As", 0.375, 0.875, 0.3205], ["As", 0.625, 0.125, 0.3205], ["As", 0.875, 0.375, 0.3205], ["As", 0.625, 0.625, 0.3205], ["As", 0.875, 0.875, 0.3205], ["In", 0.0, 0.0, 0.2747], ["In", 0.25, 0.25, 0.2747], ["In", 0.0, 0.5, 0.2747], ["In", 0.25, 0.75, 0.2747], ["In", 0.5, 0.0, 0.2747], ["In", 0.75, 0.25, 0.2747], ["In", 0.5, 0.5, 0.2747], ["In", 0.75, 0.75, 0.2747], ["As", 0.125, 0.375, 0.2289], ["As", 0.375, 0.125, 0.2289], ["As", 0.125, 0.875, 0.2289], ["As", 0.375, 0.625, 0.2289], ["As", 0.625, 0.375, 0.2289], ["As", 0.875, 0.125, 0.2289], ["As", 0.625, 0.875, 0.2289], ["As", 0.875, 0.625, 0.2289], ["In", 0.0, 0.25, 0.1831], ["In", 0.25, 0.0, 0.1831], ["In", 0.0, 0.75, 0.1831], ["In", 0.25, 0.5, 0.1831], ["In", 0.5, 0.25, 0.1831], ["In", 0.75, 0.0, 0.1831], ["In", 0.5, 0.75, 0.1831], ["In", 0.75, 0.5, 0.1831], ["As", 0.125, 0.125, 0.1373], ["As", 0.375, 0.375, 0.1373], ["As", 0.125, 0.625, 0.1373], ["As", 0.375, 0.875, 0.1373], ["As", 0.625, 0.125, 0.1373], ["As", 0.875, 0.375, 0.1373], ["As", 0.625, 0.625, 0.1373], ["As", 0.875, 0.875, 0.1373], ["In", 0.9993, 0.0043, 0.0903], ["In", 0.253, 0.2427, 0.0906], ["In", 0.9965, 0.5049, 0.091], ["In", 0.2591, 0.7412, 0.0927], ["In", 0.5052, 0.9932, 0.0938], ["In", 0.7594, 0.2408, 0.0944], ["In", 0.4987, 0.4998, 0.0934], ["In", 0.7481, 0.7563, 0.0913], ["As", 0.1067, 0.3596, 0.0439], ["As", 0.3862, 0.1159, 0.0468], ["As", 0.1401, 0.8744, 0.0479], ["As", 0.3711, 0.6071, 0.0451], ["As", 0.6346, 0.3738, 0.0527], ["As", 0.876, 0.1323, 0.042], ["As", 0.6062, 0.8594, 0.0447], ["As", 0.8908, 0.6496, 0.0449], ["In", 0.9392, 0.3124, 0.9938], ["In", 0.2878, 0.9604, 0.0007], ["In", 0.0656, 0.733, 0.9967], ["In", 0.227, 0.4846, 0.0008], ["In", 0.5333, 0.2344, 0.0075], ["In", 0.7316, 0.0009, 0.008], ["In", 0.4865, 0.7182, 0.9904], ["In", 0.7464, 0.5192, 0.0126], ["O", 0.9268, 0.0416, 0.8428], ["Be", 0.1952, 0.4913, 0.7416], ["Be", 0.3726, 0.6626, 0.6691], ["N", 0.3008, 0.3818, 0.9344], ["N", 0.629, 0.1801, 0.8947], ["O", 0.2694, 0.5822, 0.7597], ["O", 0.796, 0.2821, 0.6661], ["O", 0.6537, 0.9748, 0.5263], ["Be", 0.2669, 0.6453, 0.9383], ["O", 0.1371, 0.8338, 0.6773], ["O", 0.9901, 0.2173, 0.6295], ["Be", 0.0462, 0.0387, 0.8611], ["Be", 0.9949, 0.4845, 0.8852], ["O", 0.6474, 0.4276, 0.6352], ["Be", 0.027, 0.5534, 0.5898], ["O", 0.3873, 0.6004, 0.9481], ["Be", 0.6384, 0.3553, 0.726], ["O", 0.6289, 0.4736, 0.7415], ["Mg", 0.0382, 0.8932, 0.6395], ["Mg", 0.9501, 0.7949, 0.7133], ["N", 0.303, 0.9673, 0.7144], ["N", 0.6586, 0.6751, 0.7649], ["Be", 0.7563, 0.8558, 0.86], ["Be", 0.3575, 0.7823, 0.5347], ["O", 0.2252, 0.7675, 0.8017], ["O", 0.8588, 0.8339, 0.8873], ["Mg", 0.4665, 0.9972, 0.7124], ["Mg", 0.7946, 0.9298, 0.7687], ["O", 0.4251, 0.5679, 0.708], ["Mg", 0.947, 0.8797, 0.8407], ["O", 0.8286, 0.4071, 0.8024], ["Mg", 0.2565, 0.6345, 0.5849], ["Be", 0.1819, 0.372, 0.9124], ["Be", 0.6019, 0.3106, 0.9006], ["O", 0.7354, 0.0553, 0.8019], ["Be", 0.6105, 0.6194, 0.8496], ["Be", 0.6498, 0.6555, 0.936], ["Mg", 0.1451, 0.5041, 0.6628], ["O", 0.0825, 0.1078, 0.7642], ["O", 0.4129, 0.9233, 0.6166], ["Mg", 0.8131, 0.525, 0.5837], ["Be", 0.8651, 0.4557, 0.518], ["O", 0.1073, 0.9225, 0.8356], ["Be", 0.6216, 0.5931, 0.7288], ["Be", 0.3814, 0.4901, 0.6091], ["Be", 0.036, 0.9611, 0.5519], ["Be", 0.8727, 0.0532, 0.701], ["Be", 0.4042, 0.0767, 0.9441], ["Mg", 0.014, 0.6337, 0.5221], ["Be", 0.1227, 0.2104, 0.7878], ["N", 0.311, 0.9916, 0.8072], ["Mg", 0.4243, 0.6333, 0.8905], ["Be", 0.4609, 0.4446, 0.8281], ["O", 0.9323, 0.5815, 0.6182], ["Be", 0.5007, 0.1912, 0.6216], ["Be", 0.9551, 0.1413, 0.7511], ["Be", 0.3588, 0.654, 0.7375], ["N", 0.8053, 0.8079, 0.8125], ["O", 0.6589, 0.1345, 0.9739], ["Mg", 0.3678, 0.4879, 0.5236], ["Mg", 0.2611, 0.9644, 0.587], ["Be", 0.0218, 0.5902, 0.7358], ["Be", 0.852, 0.4588, 0.8475], ["Mg", 0.9281, 0.9163, 0.9309], ["Be", 0.7823, 0.2115, 0.7059], ["Be", 0.908, 0.7281, 0.7914], ["Be", 0.4936, 0.1963, 0.7049], ["O", 0.5759, 0.5024, 0.8334], ["Be", 0.2009, 0.0124, 0.8308], ["O", 0.8962, 0.3847, 0.4804], ["Be", 0.1069, 0.8239, 0.8005], ["Be", 0.97, 0.2898, 0.9064], ["Mg", 0.692, 0.9414, 0.6835], ["O", 0.1025, 0.2709, 0.9046], ["O", 0.4279, 0.7357, 0.7649], ["O", 0.2673, 0.3091, 0.8528], ["Mg", 0.6081, 0.5981, 0.6362], ["O", 0.9117, 0.2216, 0.941], ["Be", 0.5807, 0.8999, 0.9193], ["O", 0.2818, 0.0682, 0.952], ["Mg", 0.6527, 0.1285, 0.758], ["N", 0.8559, 0.4556, 0.9689], ["N", 0.2533, 0.4117, 0.7056], ["Be", 0.5423, 0.821, 0.8612], ["Be", 0.5372, 0.7131, 0.7821], ["O", 0.8583, 0.9008, 0.4845], ["Mg", 0.2582, 0.2366, 0.5527], ["Be", 0.8142, 0.2978, 0.7793], ["Be", 0.4199, 0.3083, 0.9365], ["Be", 0.45, 0.099, 0.5536], ["Be", 0.6779, 0.7753, 0.6046], ["Mg", 0.8132, 0.0336, 0.5221], ["Be", 0.8542, 0.1028, 0.8132], ["O", 0.0709, 0.4861, 0.7548], ["O", 0.3313, 0.3184, 0.5071], ["N", 0.5576, 0.7575, 0.5809], ["O", 0.0876, 0.6232, 0.6971], ["N", 0.7447, 0.5074, 0.5267], ["O", 0.7907, 0.1006, 0.5776], ["O", 0.503, 0.1245, 0.5085], ["N", 0.6537, 0.6976, 0.4894], ["Be", 0.3944, 0.032, 0.637], ["Mg", 0.9899, 0.3377, 0.5859], ["Be", 0.6993, 0.7425, 0.802], ["Be", 0.3512, 0.3759, 0.8789], ["Be", 0.7554, 0.6333, 0.5125], ["O", 0.971, 0.5961, 0.9174], ["Be", 0.3105, 0.3122, 0.808], ["Be", 0.5523, 0.3976, 0.5959], ["Mg", 0.4544, 0.4246, 0.7406], ["Be", 0.6254, 0.0921, 0.5122], ["O", 0.2925, 0.7337, 0.7014], ["O", 0.0963, 0.4537, 0.6094], ["Mg", 0.5815, 0.8216, 0.525], ["N", 0.307, 0.5657, 0.6424], ["Mg", 0.7009, 0.5077, 0.7927], ["Be", 0.7578, 0.3577, 0.6332], ["Be", 0.8359, 0.8827, 0.6427], ["O", 0.1031, 0.6606, 0.5702], ["O", 0.2691, 0.0672, 0.6387], ["N", 0.676, 0.4069, 0.9174], ["Be", 0.7468, 0.796, 0.9502], ["O", 0.5002, 0.5313, 0.5928], ["Mg", 0.2638, 0.8066, 0.8577], ["Be", 0.5944, 0.4626, 0.9512], ["Mg", 0.3271, 0.275, 0.6548], ["O", 0.4712, 0.3155, 0.8883], ["Be", 0.5146, 0.2041, 0.8683], ["Be", 0.266, 0.0687, 0.6851], ["O", 0.8228, 0.3585, 0.5932], ["O", 0.7444, 0.6643, 0.6126], ["Be", 0.1654, 0.7174, 0.6913], ["O", 0.1318, 0.1282, 0.4839], ["Be", 0.0625, 0.1531, 0.5219], ["N", 0.6382, 0.9007, 0.875], ["Be", 0.8773, 0.578, 0.9483], ["Be", 0.5726, 0.1182, 0.9353], ["Be", 0.0921, 0.5746, 0.9284], ["Be", 0.9178, 0.8136, 0.5116], ["Be", 0.2274, 0.6423, 0.7957], ["O", 0.8878, 0.1994, 0.7857], ["Mg", 0.7367, 0.2467, 0.5619], ["Be", 0.3576, 0.8556, 0.9211], ["Mg", 0.299, 0.0982, 0.756], ["O", 0.9663, 0.5343, 0.8414], ["O", 0.7221, 0.1754, 0.5047], ["O", 0.9748, 0.0582, 0.5257], ["N", 0.0422, 0.8465, 0.5248], ["O", 0.2299, 0.2848, 0.6093], ["N", 0.1612, 0.6134, 0.9667], ["Be", 0.8099, 0.411, 0.9237], ["O", 0.6389, 0.6708, 0.6914], ["O", 0.6147, 0.7873, 0.9468], ["Mg", 0.0046, 0.4152, 0.8004], ["O", 0.3698, 0.833, 0.9675], ["O", 0.5898, 0.6104, 0.8963], ["Be", 0.1303, 0.7816, 0.5529], ["N", 0.4333, 0.3491, 0.7955], ["Be", 0.9168, 0.2382, 0.6652], ["O", 0.1554, 0.1144, 0.8547], ["Be", 0.205, 0.4017, 0.5966], ["Mg", 0.7583, 0.1991, 0.9305], ["Be", 0.8668, 0.6802, 0.6294], ["Mg", 0.6614, 0.0069, 0.5886], ["Be", 0.5485, 0.7671, 0.6856], ["N", 0.534, 0.3184, 0.7013], ["Mg", 0.6364, 0.0551, 0.8499], ["O", 0.9175, 0.0102, 0.7436], ["N", 0.7149, 0.8888, 0.6259], ["O", 0.5778, 0.7309, 0.8285], ["Be", 0.491, 0.6475, 0.5697], ["O", 0.169, 0.5775, 0.8283], ["O", 0.5623, 0.8772, 0.7052], ["O", 0.011, 0.7353, 0.8215], ["O", 0.6147, 0.5771, 0.9735], ["O", 0.5383, 0.117, 0.5868], ["O", 0.8027, 0.8992, 0.9655], ["Be", 0.475, 0.2164, 0.789], ["O", 0.4704, 0.7308, 0.652], ["O", 0.9196, 0.1819, 0.707], ["O", 0.2541, 0.8103, 0.5606], ["O", 0.2576, 0.6623, 0.8921], ["N", 0.0776, 0.9944, 0.595], ["O", 0.5056, 0.0011, 0.9336], ["O", 0.4889, 0.401, 0.9629], ["O", 0.2937, 0.4677, 0.5737], ["O", 0.4275, 0.8589, 0.5066], ["O", 0.4591, 0.1908, 0.9512], ["O", 0.0916, 0.2367, 0.5532], ["Be", 0.2329, 0.551, 0.8672], ["O", 0.3843, 0.6536, 0.5415], ["O", 0.2671, 0.1882, 0.7016], ["Be", 0.6591, 0.4984, 0.8818], ["Be", 0.7073, 0.7413, 0.7248], ["O", 0.4714, 0.1173, 0.6626], ["O", 0.8998, 0.9888, 0.6599], ["O", 0.1071, 0.6012, 0.4758], ["O", 0.604, 0.3419, 0.5559], ["O", 0.0576, 0.8654, 0.7596], ["Mg", 0.864, 0.6728, 0.8807], ["O", 0.2442, 0.8904, 0.9063], ["O", 0.3274, 0.0927, 0.557], ["Be", 0.2534, 0.8626, 0.6936], ["O", 0.0535, 0.8316, 0.9478], ["Be", 0.0526, 0.6188, 0.8296], ["Mg", 0.1343, 0.1523, 0.6129], ["Be", 0.4788, 0.8161, 0.6151], ["O", 0.0517, 0.0046, 0.9086], ["O", 0.1287, 0.4833, 0.8974], ["O", 0.7558, 0.5614, 0.8555], ["Be", 0.3345, 0.5007, 0.6845], ["Mg", 0.9227, 0.079, 0.6088], ["O", 0.8677, 0.6985, 0.5145], ["Be", 0.1482, 0.2513, 0.8548], ["Be", 0.1268, 0.9017, 0.9208], ["Be", 0.3898, 0.4727, 0.9489], ["Mg", 0.4935, 0.2926, 0.5132], ["O", 0.9623, 0.4925, 0.547], ["Be", 0.2469, 0.2916, 0.7269], ["O", 0.7849, 0.8379, 0.7198], ["N", 0.4846, 0.1349, 0.7476], ["O", 0.7377, 0.0824, 0.7081], ["O", 0.5184, 0.4598, 0.5052], ["O", 0.9308, 0.6678, 0.7516], ["Be", 0.4083, 0.0544, 0.8224], ["O", 0.7273, 0.2771, 0.7448], ["O", 0.3676, 0.4979, 0.8605], ["Be", 0.0377, 0.9876, 0.7573], ["N", 0.4972, 0.1375, 0.8294], ["O", 0.9151, 0.7849, 0.6494], ["O", 0.7844, 0.6706, 0.9392], ["Be", 0.5496, 0.3582, 0.6574], ["O", 0.4307, 0.8026, 0.8843], ["N", 0.4662, 0.321, 0.6221], ["O", 0.2397, 0.2537, 0.7732], ["Mg", 0.3218, 0.8626, 0.7684], ["O", 0.0737, 0.2861, 0.8191], ["Be", 0.6311, 0.4468, 0.5304], ["N", 0.8987, 0.3901, 0.8884], ["Mg", 0.1657, 0.1192, 0.9159]]}, "structure_after_r2scan": {"lattice_angstrom": [[12.219, 0.0, 0.0], [0.0, 12.219, 0.0], [0.0, 0.0, 33.362]], "sites_fractional": [["In", 0.0225, 0.9702, 0.472], ["In", 0.2332, 0.2329, 0.4599], ["In", 0.9957, 0.486, 0.4456], ["In", 0.2067, 0.7047, 0.4465], ["In", 0.4455, 0.9821, 0.4668], ["In", 0.7775, 0.2665, 0.4536], ["In", 0.5672, 0.5659, 0.4597], ["In", 0.7481, 0.7889, 0.4506], ["As", 0.1329, 0.3644, 0.4085], ["As", 0.3677, 0.1216, 0.4138], ["As", 0.1206, 0.8732, 0.4114], ["As", 0.3832, 0.6192, 0.4154], ["As", 0.6283, 0.3858, 0.415], ["As", 0.8906, 0.1136, 0.4166], ["As", 0.6049, 0.9048, 0.4116], ["As", 0.8669, 0.6328, 0.4108], ["In", 0.9946, 0.2422, 0.3664], ["In", 0.2491, 0.9988, 0.3656], ["In", 0.9952, 0.747, 0.3648], ["In", 0.2557, 0.5006, 0.3662], ["In", 0.5041, 0.2533, 0.3685], ["In", 0.7541, 0.01, 0.3679], ["In", 0.5008, 0.7559, 0.3679], ["In", 0.7508, 0.5006, 0.3652], ["As", 0.125, 0.125, 0.3205], ["As", 0.375, 0.375, 0.3205], ["As", 0.125, 0.625, 0.3205], ["As", 0.375, 0.875, 0.3205], ["As", 0.625, 0.125, 0.3205], ["As", 0.875, 0.375, 0.3205], ["As", 0.625, 0.625, 0.3205], ["As", 0.875, 0.875, 0.3205], ["In", 0.0, 0.0, 0.2747], ["In", 0.25, 0.25, 0.2747], ["In", 0.0, 0.5, 0.2747], ["In", 0.25, 0.75, 0.2747], ["In", 0.5, 0.0, 0.2747], ["In", 0.75, 0.25, 0.2747], ["In", 0.5, 0.5, 0.2747], ["In", 0.75, 0.75, 0.2747], ["As", 0.125, 0.375, 0.2289], ["As", 0.375, 0.125, 0.2289], ["As", 0.125, 0.875, 0.2289], ["As", 0.375, 0.625, 0.2289], ["As", 0.625, 0.375, 0.2289], ["As", 0.875, 0.125, 0.2289], ["As", 0.625, 0.875, 0.2289], ["As", 0.875, 0.625, 0.2289], ["In", 0.0, 0.25, 0.1831], ["In", 0.25, 0.0, 0.1831], ["In", 0.0, 0.75, 0.1831], ["In", 0.25, 0.5, 0.1831], ["In", 0.5, 0.25, 0.1831], ["In", 0.75, 0.0, 0.1831], ["In", 0.5, 0.75, 0.1831], ["In", 0.75, 0.5, 0.1831], ["As", 0.125, 0.125, 0.1373], ["As", 0.375, 0.375, 0.1373], ["As", 0.125, 0.625, 0.1373], ["As", 0.375, 0.875, 0.1373], ["As", 0.625, 0.125, 0.1373], ["As", 0.875, 0.375, 0.1373], ["As", 0.625, 0.625, 0.1373], ["As", 0.875, 0.875, 0.1373], ["In", 0.9986, 0.0044, 0.0894], ["In", 0.2528, 0.2431, 0.09], ["In", 0.9972, 0.5045, 0.0902], ["In", 0.2589, 0.7408, 0.0913], ["In", 0.504, 0.9945, 0.093], ["In", 0.7577, 0.2423, 0.0931], ["In", 0.4977, 0.5002, 0.0917], ["In", 0.7462, 0.7583, 0.0908], ["As", 0.1028, 0.3569, 0.0434], ["As", 0.3855, 0.1179, 0.0456], ["As", 0.1381, 0.8738, 0.0466], ["As", 0.3648, 0.6023, 0.0429], ["As", 0.6371, 0.3781, 0.0503], ["As", 0.8755, 0.132, 0.0409], ["As", 0.6035, 0.8589, 0.0439], ["As", 0.893, 0.6532, 0.0453], ["In", 0.9347, 0.3171, 0.993], ["In", 0.2879, 0.9595, 1.0], ["In", 0.0637, 0.7285, 0.9954], ["In", 0.2209, 0.4736, 0.9956], ["In", 0.5338, 0.2367, 0.006], ["In", 0.7274, 0.0028, 0.0068], ["In", 0.4834, 0.7164, 0.9898], ["In", 0.749, 0.5276, 0.0101], ["O", 0.9277, 0.0441, 0.8413], ["Be", 0.1857, 0.4804, 0.7409], ["Be", 0.3574, 0.653, 0.6662], ["N", 0.2946, 0.3833, 0.9355], ["N", 0.6251, 0.1835, 0.8934], ["O", 0.2537, 0.5792, 0.7568], ["O", 0.7832, 0.2784, 0.6642], ["O", 0.6405, 0.9726, 0.5251], ["Be", 0.2608, 0.6408, 0.9361], ["O", 0.1035, 0.8269, 0.6862], ["O", 0.9777, 0.2136, 0.6273], ["Be", 0.0429, 0.0365, 0.8631], ["Be", 0.9878, 0.4777, 0.8826], ["O", 0.6355, 0.4245, 0.6332], ["Be", 0.017, 0.5504, 0.5877], ["O", 0.3827, 0.601, 0.946], ["Be", 0.628, 0.351, 0.7235], ["O", 0.6232, 0.4696, 0.738], ["Mg", 0.0267, 0.8939, 0.6408], ["Mg", 0.9284, 0.7734, 0.7049], ["N", 0.2869, 0.9567, 0.7163], ["N", 0.6494, 0.6723, 0.7628], ["Be", 0.7499, 0.8539, 0.8584], ["Be", 0.3462, 0.7767, 0.5338], ["O", 0.2129, 0.7627, 0.8013], ["O", 0.8533, 0.8338, 0.8855], ["Mg", 0.4512, 0.9884, 0.7124], ["Mg", 0.788, 0.9242, 0.7669], ["O", 0.4119, 0.5633, 0.7062], ["Mg", 0.9381, 0.8841, 0.8382], ["O", 0.8139, 0.3992, 0.8007], ["Mg", 0.2476, 0.6129, 0.5841], ["Be", 0.1782, 0.3701, 0.9106], ["Be", 0.5984, 0.3142, 0.9002], ["O", 0.7323, 0.0541, 0.8006], ["Be", 0.5996, 0.6145, 0.8471], ["Be", 0.6444, 0.6589, 0.9354], ["Mg", 0.1357, 0.4898, 0.6617], ["O", 0.0715, 0.0969, 0.7652], ["O", 0.4071, 0.9261, 0.6148], ["Mg", 0.8009, 0.5213, 0.5806], ["Be", 0.8559, 0.4538, 0.5153], ["O", 0.1088, 0.9126, 0.8421], ["Be", 0.6147, 0.5895, 0.7266], ["Be", 0.3774, 0.4615, 0.6082], ["Be", 0.0253, 0.956, 0.5516], ["Be", 0.8605, 0.0491, 0.6982], ["Be", 0.4029, 0.0782, 0.9438], ["Mg", 0.005, 0.6345, 0.5211], ["Be", 0.1121, 0.1988, 0.7894], ["N", 0.3075, 0.9841, 0.8091], ["Mg", 0.4188, 0.6306, 0.8883], ["Be", 0.4481, 0.449, 0.8231], ["O", 0.9192, 0.5806, 0.614], ["Be", 0.4809, 0.199, 0.6191], ["Be", 0.9462, 0.1369, 0.7481], ["Be", 0.347, 0.6468, 0.7355], ["N", 0.7991, 0.8059, 0.8114], ["O", 0.6571, 0.1368, 0.9725], ["Mg", 0.3581, 0.4811, 0.5219], ["Mg", 0.2508, 0.9614, 0.5856], ["Be", 0.015, 0.5796, 0.7341], ["Be", 0.8431, 0.4496, 0.8456], ["Mg", 0.922, 0.9134, 0.9297], ["Be", 0.7697, 0.2066, 0.7037], ["Be", 0.9248, 0.747, 0.7866], ["Be", 0.4814, 0.1919, 0.703], ["O", 0.5541, 0.5166, 0.8235], ["Be", 0.1997, 0.0054, 0.8341], ["O", 0.8883, 0.3816, 0.4782], ["Be", 0.0971, 0.8161, 0.8085], ["Be", 0.9664, 0.2866, 0.9063], ["Mg", 0.6797, 0.936, 0.6812], ["O", 0.0985, 0.268, 0.9048], ["O", 0.4169, 0.7263, 0.7638], ["O", 0.2612, 0.3057, 0.8533], ["Mg", 0.5937, 0.5977, 0.6332], ["O", 0.908, 0.2223, 0.9418], ["Be", 0.5767, 0.9016, 0.9184], ["O", 0.2808, 0.0688, 0.9518], ["Mg", 0.6417, 0.1224, 0.7567], ["N", 0.8585, 0.4622, 0.9669], ["N", 0.2467, 0.4004, 0.7056], ["Be", 0.538, 0.8196, 0.8606], ["Be", 0.5277, 0.7035, 0.7817], ["O", 0.8492, 0.8999, 0.484], ["Mg", 0.2522, 0.2429, 0.5543], ["Be", 0.801, 0.292, 0.7767], ["Be", 0.4158, 0.3096, 0.936], ["Be", 0.4405, 0.1013, 0.5532], ["Be", 0.6623, 0.7732, 0.6017], ["Mg", 0.8027, 0.0316, 0.5207], ["Be", 0.8509, 0.1033, 0.8119], ["O", 0.0604, 0.4728, 0.7528], ["O", 0.325, 0.3125, 0.5056], ["N", 0.5412, 0.753, 0.579], ["O", 0.074, 0.6084, 0.6935], ["N", 0.7343, 0.5039, 0.5232], ["O", 0.779, 0.0978, 0.5758], ["O", 0.4911, 0.1214, 0.5075], ["N", 0.6444, 0.697, 0.4881], ["Be", 0.3775, 0.0315, 0.6359], ["Mg", 0.9793, 0.3339, 0.5839], ["Be", 0.6934, 0.7402, 0.7998], ["Be", 0.3498, 0.3742, 0.876], ["Be", 0.7457, 0.6313, 0.5107], ["O", 0.9644, 0.5964, 0.9115], ["Be", 0.3003, 0.3062, 0.8077], ["Be", 0.5443, 0.3999, 0.5941], ["Mg", 0.4432, 0.4196, 0.7387], ["Be", 0.6138, 0.0895, 0.5108], ["O", 0.2734, 0.7265, 0.6973], ["O", 0.0839, 0.4495, 0.6075], ["Mg", 0.5698, 0.8181, 0.5238], ["N", 0.2965, 0.5491, 0.6404], ["Mg", 0.69, 0.5051, 0.7904], ["Be", 0.7464, 0.3554, 0.6314], ["Be", 0.8225, 0.8816, 0.6384], ["O", 0.0974, 0.655, 0.5689], ["O", 0.2498, 0.0509, 0.6399], ["N", 0.6747, 0.4087, 0.9192], ["Be", 0.7421, 0.7974, 0.9481], ["O", 0.4902, 0.5265, 0.5895], ["Mg", 0.2546, 0.8053, 0.8589], ["Be", 0.5908, 0.4639, 0.9523], ["Mg", 0.315, 0.2744, 0.6584], ["O", 0.4668, 0.3175, 0.8879], ["Be", 0.5122, 0.2076, 0.8666], ["Be", 0.2492, 0.058, 0.6861], ["O", 0.8111, 0.3555, 0.5912], ["O", 0.73, 0.6618, 0.6089], ["Be", 0.1466, 0.7069, 0.691], ["O", 0.1239, 0.1204, 0.4833], ["Be", 0.0561, 0.1494, 0.5216], ["N", 0.6331, 0.9015, 0.8741], ["Be", 0.8728, 0.5839, 0.9434], ["Be", 0.5698, 0.121, 0.9339], ["Be", 0.0844, 0.5737, 0.9248], ["Be", 0.9078, 0.8115, 0.5107], ["Be", 0.2178, 0.6374, 0.7941], ["O", 0.8825, 0.1989, 0.7828], ["Mg", 0.7227, 0.2429, 0.5611], ["Be", 0.3548, 0.8516, 0.9216], ["Mg", 0.2849, 0.0896, 0.7568], ["O", 0.9595, 0.5189, 0.8376], ["O", 0.7096, 0.1733, 0.5029], ["O", 0.9657, 0.0561, 0.5256], ["N", 0.0326, 0.8415, 0.5241], ["O", 0.2165, 0.2796, 0.6127], ["N", 0.1542, 0.6082, 0.9639], ["Be", 0.81, 0.4097, 0.9238], ["O", 0.6238, 0.6677, 0.689], ["O", 0.6093, 0.7882, 0.9454], ["Mg", 0.9906, 0.3979, 0.7976], ["O", 0.3709, 0.8338, 0.968], ["O", 0.5864, 0.6075, 0.8948], ["Be", 0.1235, 0.7775, 0.5526], ["N", 0.421, 0.346, 0.7937], ["Be", 0.9044, 0.235, 0.6628], ["O", 0.1535, 0.1093, 0.856], ["Be", 0.1926, 0.3944, 0.597], ["Mg", 0.7564, 0.1993, 0.9285], ["Be", 0.8522, 0.6787, 0.624], ["Mg", 0.6471, 0.0083, 0.5878], ["Be", 0.5316, 0.7611, 0.6836], ["N", 0.5216, 0.3143, 0.6991], ["Mg", 0.632, 0.0549, 0.8489], ["O", 0.907, 0.0068, 0.7403], ["N", 0.6999, 0.886, 0.6232], ["O", 0.572, 0.7313, 0.8274], ["Be", 0.4764, 0.6418, 0.5676], ["O", 0.163, 0.5683, 0.8259], ["O", 0.5501, 0.8708, 0.7037], ["O", 0.0025, 0.7228, 0.8276], ["O", 0.6095, 0.5797, 0.9731], ["O", 0.5306, 0.1279, 0.585], ["O", 0.7957, 0.9019, 0.9638], ["Be", 0.4646, 0.2141, 0.7872], ["O", 0.4527, 0.7272, 0.6499], ["O", 0.9088, 0.1781, 0.7044], ["O", 0.2448, 0.8124, 0.5586], ["O", 0.2501, 0.6582, 0.8901], ["N", 0.067, 0.9892, 0.5944], ["O", 0.5042, 0.0036, 0.9332], ["O", 0.4851, 0.4023, 0.9624], ["O", 0.2829, 0.449, 0.5711], ["O", 0.4157, 0.8514, 0.5042], ["O", 0.4569, 0.1927, 0.9504], ["O", 0.0855, 0.2371, 0.5514], ["Be", 0.2266, 0.5466, 0.8651], ["O", 0.3682, 0.6463, 0.5399], ["O", 0.2488, 0.1774, 0.7021], ["Be", 0.6719, 0.5094, 0.8878], ["Be", 0.6884, 0.7419, 0.7228], ["O", 0.4472, 0.1255, 0.6592], ["O", 0.8866, 0.9859, 0.657], ["O", 0.1008, 0.6009, 0.4752], ["O", 0.5933, 0.3413, 0.5546], ["O", 0.0112, 0.8623, 0.7766], ["Mg", 0.8732, 0.6753, 0.868], ["O", 0.2398, 0.8848, 0.9089], ["O", 0.3187, 0.0967, 0.5592], ["Be", 0.2301, 0.8532, 0.6969], ["O", 0.0461, 0.8279, 0.9472], ["Be", 0.0454, 0.6043, 0.8276], ["Mg", 0.1245, 0.1461, 0.6145], ["Be", 0.4644, 0.8143, 0.6134], ["O", 0.0467, 0.0053, 0.9105], ["O", 0.1218, 0.4788, 0.8954], ["O", 0.7495, 0.5536, 0.8537], ["Be", 0.3239, 0.4921, 0.6833], ["Mg", 0.9122, 0.0763, 0.6059], ["O", 0.8574, 0.6969, 0.5136], ["Be", 0.143, 0.246, 0.8555], ["Be", 0.1209, 0.8994, 0.9212], ["Be", 0.3869, 0.4744, 0.9485], ["Mg", 0.4866, 0.2891, 0.5106], ["O", 0.953, 0.4903, 0.5437], ["Be", 0.234, 0.2806, 0.7278], ["O", 0.7737, 0.8319, 0.717], ["N", 0.4738, 0.1286, 0.7457], ["O", 0.7262, 0.0774, 0.7056], ["O", 0.5087, 0.4557, 0.5026], ["O", 0.9362, 0.6677, 0.7502], ["Be", 0.4058, 0.0516, 0.8216], ["O", 0.7148, 0.2701, 0.7426], ["O", 0.3594, 0.4955, 0.8587], ["Be", 0.0161, 0.9807, 0.7612], ["N", 0.4925, 0.1385, 0.828], ["O", 0.9012, 0.7825, 0.6442], ["O", 0.7781, 0.6723, 0.9395], ["Be", 0.5358, 0.3598, 0.6558], ["O", 0.426, 0.7997, 0.8844], ["N", 0.4467, 0.332, 0.6203], ["O", 0.2288, 0.2434, 0.7741], ["Mg", 0.3163, 0.8554, 0.7701], ["O", 0.0658, 0.2768, 0.8204], ["Be", 0.62, 0.4444, 0.5283], ["N", 0.892, 0.3829, 0.8872], ["Mg", 0.1614, 0.1181, 0.9174]]}, "definitions": "The barrier for holes is the channel's valence edge less the insulator's, and that for electrons is the insulator's conduction edge less the channel's. By our own rule, the glass's valence edge passes over one filled level for every 20 anions, which in oxides usually puts it 0.2 to 0.7 eV under the highest, and with nitrogen can put it further. Its conduction edge passes over up to as many empty levels that are spread over fewer than ten atoms.", "run_times": ["r²SCAN and HSE06 on the channel's crystal in our DFT code (8 atoms): 52 s on 16 vCPUs (AMD EPYC).", "melt, quench and vibrations of the glass with PET-MAD, 6 runs (147 atoms): 3,899 to 4,101 s each on 4 vCPUs (AMD EPYC).", "r²SCAN relaxation of the glass in our DFT code, 6 runs (147 atoms): 151 to 404 s each on 16 vCPUs (AMD EPYC, Intel Xeon).", "levels of the glass in our DFT code, once with HSE06 and twice with dielectric-dependent PBE0, 6 runs (147 atoms): 211 to 841 s each on 16 vCPUs (AMD EPYC, Intel Xeon).", "melt and quench of the insulator on the channel with PET-MAD, 10 runs (328 atoms): 1,598 to 2,712 s each on 16 vCPUs (AMD EPYC).", "r²SCAN relaxation of the stack in our DFT code, 10 runs (328 atoms): 395 to 664 s each on 16 vCPUs (AMD EPYC, Intel Xeon)."]}